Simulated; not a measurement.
{"formula": "Ag2ScF6", "space_group": "Pnnm", "property": "Bader charges", "method": {"name": "r²SCAN, with Bader's analysis of the density", "program": "our DFT code", "known_error": "In our tests on over 100 crystals, our DFT code's and VASP's mean charges of an element differed by 0.01 e in the median, and by about 0.3 e at most, in perchlorates, where our DFT code's match a calculation with all the electrons."}, "notes": ["A Bader charge is not an oxidation state: in a salt it's usually smaller, and in an alloy it also counts how the atoms share the space.", "Our own script averages the atoms' charges, and gives any maximum of the density on a bond between two like atoms of a non-metal or metalloid to those atoms.", "Electrons between the atoms, as in an electride, count as an atom's unless the density has a maximum there.", "The remaining notes are on the crystal's structure and ground state.", "Without a U, r²SCAN can turn an insulating oxide or halide with moments into a metal.", "r²SCAN can give a metal moments that are too large, or that the real one lacks, and can choose the wrong order."], "caution": "The crystal's structure or ground state is in some doubt; see the notes after the results.", "structure": {"cell": {"a": 5.149, "b": 5.91, "c": 9.569}, "sites": [["Ag", "4e", 0, 0, 0.1896], ["Sc", "2c", 0, 0.5, 0], ["F", "4g", 0.1676, 0.1843, 0], ["F", "8h", 0.2309, 0.6268, 0.1505]], "relaxed_in": "r²SCAN", "starting_structure": "a calculated one from the Alexandria database"}, "values": {"mean_charges_e": {"Ag": 1.08, "Sc": 2.25, "F": -0.73}, "mean_basin_volumes_Å3": {"Ag": 18.2, "Sc": 8.2, "F": 15.8}}, "ground_state": {"method": "r²SCAN", "program": "our DFT code", "energy_above_hull_meV_per_atom": 69, "magnetic_order": "ferromagnetic", "kind_of_order_is_decided_in_this_method": false}, "notes_on_the_results": {"notes": ["The basins leave out 4% of the cell, where the density is under 0.001 electrons per bohr³.", "The remaining notes are on the crystal's structure and ground state.", "The magnetic order is undecided, since the lowest states are too close to rank with confidence."]}, "run_times": {"this_property": ["Our DFT code, r²SCAN single point with Bader charges (18 atoms, 384 k-points, spin-polarised): 49 s on 16 vCPUs (AMD EPYC)."]}}